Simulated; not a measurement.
{"formula": "LaGaSe2", "space_group": "Cm", "property": "infrared spectrum", "method": {"name": "r²SCAN+rVV10, from the harmonic vibrations at Γ and the Born charges, with the response to a field in r²SCAN", "program": "dft", "known_error": "In our tests of r²SCAN on 200 measured infrared and Raman lines of 41 crystals, half of the frequencies were within 1.6% and nine in ten within 7%, soft ones worst, but no intensity was compared with a measurement."}, "notes": ["By symmetry, the optical modes are 12A′ + 9A″, seen in both Raman and infrared spectra.", "Only a few kinds of bond are examined in naming a mode's motion, so it may also stretch others.", "The lines are at their harmonic, transverse frequencies. Stability away from Γ wasn't calculated. Intensities are areas, averaged over directions and for a mole of the formula as it's written. A relative one has the largest as 100. Brackets give the direction of the field that is absorbed. Only the main shares of the kinetic energy are given."], "caution": "The crystal's structure or ground state is in some doubt; see the notes after the results.", "values": {"infrared_active_lines": 21, "strongest_line_cm-1": 145, "its_intensity_km_per_mol": 179, "total_intensity_km_per_mol": 1104, "highest_polar_longitudinal_frequency_cm-1": 241, "lines": [{"frequency_cm-1": 63, "symmetry": "A′ (⊥ b)", "relative_intensity": 22, "raman_active": true, "kinetic_energy": "Ga 69%, La 20%"}, {"frequency_cm-1": 76, "symmetry": "A″ (∥ b)", "relative_intensity": 0, "raman_active": true, "kinetic_energy": "La 66%, Se 19%, Ga 15%"}, {"frequency_cm-1": 87, "symmetry": "A′ (⊥ b)", "relative_intensity": 0, "raman_active": true, "kinetic_energy": "Ga 60%, Se 27%", "motion": "bends Ga₂Se₄ groups"}, {"frequency_cm-1": 91, "symmetry": "A′ (⊥ b)", "relative_intensity": 0, "raman_active": true, "kinetic_energy": "Ga 41%, La 35%, Se 24%"}, {"frequency_cm-1": 92, "symmetry": "A″ (∥ b)", "relative_intensity": 0, "raman_active": true, "kinetic_energy": "Se 48%, Ga 29%, La 23%", "motion": "turns Ga₂Se₄ groups"}, {"frequency_cm-1": 94, "symmetry": "A″ (∥ b)", "relative_intensity": 27, "raman_active": true, "kinetic_energy": "Se 56%, La 24%, Ga 20%"}, {"frequency_cm-1": 112, "symmetry": "A″ (∥ b)", "relative_intensity": 12, "raman_active": true, "kinetic_energy": "La 45%, Se 40%"}, {"frequency_cm-1": 118, "symmetry": "A′ (⊥ b)", "relative_intensity": 10, "raman_active": true, "kinetic_energy": "Se 67%, Ga 24%", "motion": "bends Ga₂Se₄ groups"}, {"frequency_cm-1": 127, "symmetry": "A′ (⊥ b)", "relative_intensity": 4, "raman_active": true, "kinetic_energy": "Se 74%, La 18%"}, {"frequency_cm-1": 129, "symmetry": "A″ (∥ b)", "relative_intensity": 47, "raman_active": true, "kinetic_energy": "Se 69%, Ga 28%"}, {"frequency_cm-1": 133, "symmetry": "A′ (⊥ b)", "relative_intensity": 51, "raman_active": true, "kinetic_energy": "Se 90%"}, {"frequency_cm-1": 145, "symmetry": "A′ (⊥ b)", "relative_intensity": 100, "raman_active": true, "kinetic_energy": "La 52%, Se 38%", "motion": "stretches La–Se"}, {"frequency_cm-1": 147, "symmetry": "A″ (∥ b)", "relative_intensity": 0, "raman_active": true, "kinetic_energy": "Se 48%, La 29%, Ga 23%", "motion": "stretches La–Se"}, {"frequency_cm-1": 148, "symmetry": "A″ (∥ b)", "relative_intensity": 77, "raman_active": true, "kinetic_energy": "Se 62%, Ga 22%, La 16%", "motion": "stretches La–Se"}, {"frequency_cm-1": 151, "symmetry": "A′ (⊥ b)", "relative_intensity": 32, "raman_active": true, "kinetic_energy": "Se 71%, La 25%", "motion": "stretches La–Se"}, {"frequency_cm-1": 156, "symmetry": "A′ (⊥ b)", "relative_intensity": 76, "raman_active": true, "kinetic_energy": "Se 72%", "motion": "bends Ga₂Se₄ groups"}, {"frequency_cm-1": 161, "symmetry": "A′ (⊥ b)", "relative_intensity": 76, "raman_active": true, "kinetic_energy": "Se 62%, La 33%", "motion": "stretches La–Se"}, {"frequency_cm-1": 161, "symmetry": "A″ (∥ b)", "relative_intensity": 28, "raman_active": true, "kinetic_energy": "Se 62%, La 30%", "motion": "stretches La–Se"}, {"frequency_cm-1": 169, "symmetry": "A″ (∥ b)", "relative_intensity": 8, "raman_active": true, "kinetic_energy": "Se 51%, La 25%, Ga 23%", "motion": "stretches La–Se"}, {"frequency_cm-1": 228, "symmetry": "A′ (⊥ b)", "relative_intensity": 33, "raman_active": true, "kinetic_energy": "Ga 58%, Se 39%", "motion": "stretches Ga–Se"}, {"frequency_cm-1": 232, "symmetry": "A′ (⊥ b)", "relative_intensity": 12, "raman_active": true, "kinetic_energy": "Ga 60%, Se 37%", "motion": "stretches Ga–Se"}]}, "structure": {"cell": {"a": 8.378, "b": 8.583, "c": 5.889, "beta": 110.98}, "sites": [["La", "4b", 0, 0.2485, 0], ["Ga", "2a", 0.0628, 0, 0.4199], ["Ga", "2a", 0.6527, 0, 0.413], ["Se", "2a", 0.2163, 0, 0.8639], ["Se", "2a", 0.7129, 0, 0.8549], ["Se", "4b", 0.3564, 0.2606, 0.4234]], "relaxed_in": "r²SCAN+rVV10", "starting_structure": "a calculated one from the Alexandria database"}, "ground_state": {"method": "r²SCAN+rVV10", "program": "dft", "energy_above_hull_meV_per_atom": 31, "magnetic_order": "none"}, "notes_on_the_results": {"notes": ["The Born charges, as means over directions and each element's atoms, are 3.77 for La, 1.99 for Ga and −2.88 for Se. A line's dipole needn't follow from the mean Born charges, since their principal values run from 1.59 to 2.75 for Ga and from −3.48 to −2.35 for Se.", "The remaining notes are on the crystal's structure and ground state.", "At its size, the gap in r²SCAN+rVV10 is typically 20 to 40% too narrow, by our tests, and can be under half the real one."]}, "run_times": {"this_property": ["r²SCAN+rVV10 finite-difference Γ-point phonons with their ground state (8 atoms, 120 k-points): 1.8 min on 16 vCPUs (AMD EPYC).", "r²SCAN DFPT permittivity and Born charges with their ground state (8 atoms, 120 k-points, further k-points of its own for the field's response): 62 s on 16 vCPUs (AMD EPYC).", "Together these used 45 vCPU-minutes."]}}